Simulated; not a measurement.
{"material": "amorphous SiO₂/largely crystalline HfO₂ with an oxide layer of 50% Gd and 50% Nb", "family": "dipole layers between amorphous silica and largely crystalline hafnia", "design": {"dopant": "Nb", "codopant": "Gd", "share": 50}, "added_cations_1e14_per_cm2": {"Gd": 3.63, "Nb": 3.63}, "method": "Learned potentials made this structure. NEP89 quenched the two films, and PET-MAD relaxed them, and then, with every mass set to 25 u, melted the middle of the stack at 5000 K, held it at 3200 K for 4.5 ps, cooled it to 1400 K in 9 ps and then to 100 K, and relaxed it. r²SCAN in VASP at 420 eV (PAW, Γ point, dipole correction) then relaxed it for up to 12 steps, towards 0.12 eV/Å. Atoms tagged 0 stayed where the potentials put them, and those tagged 2 moved as one body. A threshold shift is the vacuum step of a blank, which is the same stack with a layer of HfO₂, less this stack's. The learned potential is poor for open 4f shells, so it melted Y in place of Gd, and only the DFT relaxation tells the two apart. There Gd is trivalent, with its 4f electrons held in the core, so their levels are left out of the gap. Our DFT code has no PAW file of Eu, Gd or Yb with 4f in the core, so VASP calculated these cells. The undoped ones are our DFT code's.", "check_against_measurements": "This method missed its check: for six elements, differences between mean shifts were 0.32 V off, where 0.25 was allowed and predicting no change gives 0.44. That supports a large change's direction, and not its size. The other quantities are unchecked. Measured with Gd alone, in other stacks: about −0.35 V from a cap of unknown dose, though +0.11 V without the gate's silicon overlayer (Caraveo-Frescas et al., Applied Physics Letters, 2012). No measured shift was compared for Nb.", "limits": "There is no silicon channel, gate metal or fixed charge, and the layer was put at the interface by hand. The potentials have no explicit long-range electrostatics. PET-MAD's energies favour large dipoles more than r²SCAN's do, so it probably exaggerates differences between layers. The slab's free faces can set its gap. The melt's height is fixed by an assumed volume for each oxide, which the added thickness mostly repeats.", "note": "This is one small glass. Its step scatters from glass to glass by 0.6 to 1.2 V, depending on the layer, so only the mean of many is a prediction. A state's shares are of its weight inside VASP's PAW spheres, and another division would give other shares.", "zero_of_the_shifts": "The blank only adds HfO₂ to HfO₂, which should shift nothing, yet its vacuum step lies 0.26 ± 0.05 V from that of the stack with no layer, for an unknown cause. So the zero of these shifts is unsure by about that much, and those from the blank were mostly more negative than the measured ones. This layer's mean shift is negative from the blank and positive from the stack with no layer, so the calculation doesn't show which way it moves a threshold.", "threshold_shift_of_all_cells_V": {"mean": -0.213, "standard_error": 0.074, "cells": 127, "mean_from_the_stack_with_no_layer": 0.05}, "r2SCAN": {"vacuum_step_hafnia_less_silica_eV": -1.777, "slab_gap_eV": 2.599, "highest_filled_state_shares": {"Si": 0.0, "O": 0.95, "Hf": 0.01, "Gd": 0.03, "Nb": 0.01}, "lowest_empty_state_shares": {"Si": 0.01, "O": 0.19, "Hf": 0.0, "Gd": 0.0, "Nb": 0.8}, "threshold_shift_V": 0.269, "largest_force_left_eV_per_angstrom": 0.139, "dopants": {"Gd": {"effective_coordination_number": 4.93, "oxygen_bond_angstrom": 2.263, "share_of_its_oxygens_on_Si": 0.33, "share_of_its_oxygens_on_Hf": 0.56}, "Nb": {"effective_coordination_number": 4.23, "oxygen_bond_angstrom": 1.924, "share_of_its_oxygens_on_Si": 0.38, "share_of_its_oxygens_on_Hf": 0.31}}, "Si_O_Si_bridges": 41, "oxygens_on_one_Si": 14, "O_O_bonds": 0}, "structure_from_the_learned_potentials": {"cell_angstrom": [10.5, 10.5, 30.0], "elements": "Si O O O O O O Si O Si O O Si O Si Si O O O O O O O Si O Si Si Si O Si O O Si O Si O O O Si Si O O O O O O Si Si O O O O O O Si Si O O O O O Si Si O O O O Si O Si O Si O Hf Hf O Hf Hf Hf O O Hf Hf O O Hf Hf O Hf O O O O O O O Hf O Hf Hf O O O Hf O O O O O O Hf O O Hf O O O Hf O O O Hf O O O Hf O Hf O O O O O O O Hf Hf O Hf Hf O O O O O O O O O Gd Nb O Nb O Nb Nb O O Gd O O Gd O O O Gd O O", "tags": "000101010101000101100110101010011100000101101001111000110010110010111110122221212221221211212122211112212211221111111222222112211121212112212111111111111111111111111111", "positions_angstrom": [[4.192, 7.309, 6.464], [10.113, 2.678, 7.14], [5.676, 0.878, 5.342], [5.844, 3.225, 10.443], [7.445, 2.252, 6.848], [5.04, 1.683, 12.95], [2.158, 2.069, 6.619], [4.582, 7.306, 16.643], [2.629, 6.923, 6.237], [1.922, 0.428, 12.257], [1.363, 6.406, 8.565], [4.46, 7.842, 12.892], [7.486, 5.762, 8.799], [6.693, 7.176, 8.686], [5.198, 10.013, 6.162], [8.389, 0.323, 9.958], [8.448, 8.192, 6.598], [7.837, 5.283, 10.303], [9.136, 8.373, 12.051], [10.499, 6.681, 6.197], [5.989, 3.708, 5.475], [4.739, 4.729, 12.234], [0.346, 8.395, 10.01], [3.377, 1.341, 7.415], [7.173, 0.647, 11.008], [1.363, 6.176, 6.937], [3.788, 8.521, 11.556], [5.959, 2.256, 6.225], [5.106, 3.84, 14.66], [1.162, 3.162, 7.301], [6.44, 9.789, 7.183], [10.027, 2.457, 15.089], [1.266, 7.037, 10.076], [9.699, 0.131, 10.837], [8.837, 1.728, 7.445], [5.156, 6.067, 6.105], [8.263, 9.516, 9.001], [6.666, 4.734, 7.845], [5.213, 7.354, 9.303], [0.776, 2.762, 14.036], [4.788, 8.552, 5.558], [0.555, 5.754, 16.167], [4.806, 5.792, 9.841], [4.737, 2.256, 7.325], [6.42, 6.048, 13.642], [1.644, 3.34, 8.856], [6.424, 5.077, 6.251], [5.813, 4.572, 13.436], [7.105, 3.615, 12.899], [3.407, 3.43, 10.464], [1.577, 1.355, 13.55], [8.926, 6.031, 8.115], [8.643, 1.626, 9.053], [3.774, 10.405, 6.831], [4.672, 4.399, 10.656], [8.595, 8.769, 13.57], [4.245, 7.67, 8.062], [7.83, 5.786, 5.75], [5.016, 8.472, 10.452], [1.404, 4.589, 6.614], [0.97, 8.404, 16.978], [10.295, 9.207, 11.285], [8.938, 6.659, 6.605], [8.978, 0.225, 6.833], [3.325, 10.059, 11.954], [2.813, 1.052, 8.912], [2.013, 3.528, 14.855], [2.389, 2.325, 9.871], [1.696, 1.516, 11.068], [5.784, 7.557, 13.802], [8.871, 10.229, 14.135], [8.029, 9.513, 7.391], [6.102, 4.408, 18.929], [9.521, 1.502, 24.231], [4.273, 9.335, 23.13], [0.774, 7.896, 24.654], [6.022, 1.5, 24.231], [0.656, 8.291, 19.221], [9.521, 6.751, 24.23], [5.929, 1.326, 15.734], [2.523, 8.218, 22.837], [7.771, 9.338, 23.133], [2.522, 6.748, 24.227], [4.246, 4.339, 20.922], [0.769, 5.455, 24.596], [0.772, 4.084, 23.128], [7.721, 2.958, 19.181], [7.767, 5.458, 24.603], [2.344, 0.47, 20.61], [0.848, 9.541, 20.958], [7.773, 2.65, 24.657], [7.773, 9.572, 21.01], [6.022, 2.97, 22.842], [3.63, 6.054, 16.372], [7.773, 7.899, 24.658], [4.271, 7.896, 24.656], [7.77, 4.088, 23.131], [0.719, 1.58, 20.942], [9.435, 5.743, 20.407], [6.171, 0.298, 20.55], [7.76, 4.323, 21.004], [2.522, 2.968, 22.836], [4.27, 2.647, 24.656], [4.249, 8.472, 19.15], [7.767, 0.208, 24.606], [9.51, 0.248, 22.646], [6.986, 8.549, 13.445], [9.569, 9.617, 19.066], [0.774, 2.646, 24.655], [2.517, 0.244, 22.645], [0.76, 3.039, 19.4], [0.903, 3.376, 17.436], [4.195, 9.864, 20.878], [4.299, 3.345, 18.994], [7.767, 1.568, 20.682], [2.636, 4.71, 18.823], [5.508, 7.198, 18.017], [0.772, 9.334, 23.129], [9.521, 8.222, 22.842], [6.017, 0.247, 22.646], [0.769, 0.205, 24.598], [4.272, 4.085, 23.128], [2.518, 5.494, 22.644], [9.631, 1.872, 19.1], [3.752, 8.656, 17.09], [6.022, 6.748, 24.23], [6.016, 5.497, 22.644], [6.058, 5.618, 20.538], [2.5, 7.406, 19.164], [0.8, 4.384, 20.92], [4.272, 0.205, 24.601], [9.719, 7.02, 18.624], [6.023, 8.221, 22.842], [5.64, 1.897, 19.402], [9.51, 5.498, 22.645], [2.225, 4.627, 16.526], [9.493, 0.439, 20.54], [9.522, 2.972, 22.842], [2.522, 1.498, 24.228], [2.537, 5.858, 20.491], [4.272, 5.454, 24.6], [3.916, 3.095, 16.977], [5.991, 9.598, 18.974], [2.366, 9.98, 18.783], [9.369, 4.345, 18.958], [9.397, 7.57, 14.392], [5.448, 7.716, 15.358], [0.58, 0.501, 16.719], [3.212, 0.575, 15.729], [7.757, 8.306, 18.642], [9.715, 7.292, 16.26], [2.645, 7.593, 10.837], [2.063, 10.02, 16.852], [0.653, 6.855, 20.718], [6.357, 2.138, 11.87], [4.442, 2.109, 15.379], [7.988, 2.547, 17.232], [7.659, 6.799, 20.277], [9.467, 4.072, 16.618], [8.691, 8.875, 16.68], [8.419, 6.05, 16.526], [9.38, 5.154, 11.876], [0.545, 5.976, 11.02], [0.078, 3.661, 12.88], [2.727, 2.121, 19.528], [8.961, 0.715, 16.051], [4.484, 6.945, 20.558], [0.932, 9.642, 12.334]]}, "structure_after_r2SCAN": {"cell_angstrom": [10.5, 10.5, 30.0], "elements": "Si O O O O O O Si O Si O O Si O Si Si O O O O O O O Si O Si Si Si O Si O O Si O Si O O O Si Si O O O O O O Si Si O O O O O O Si Si O O O O O Si Si O O O O Si O Si O Si O Hf Hf O Hf Hf Hf O O Hf Hf O O Hf Hf O Hf O O O O O O O Hf O Hf Hf O O O Hf O O O O O O Hf O O Hf O O O Hf O O O Hf O O O Hf O Hf O O O O O O O Hf Hf O Hf Hf O O O O O O O O O Gd Nb O Nb O Nb Nb O O Gd O O Gd O O O Gd O O", "tags": "000101010101000101100110101010011100000101101001111000110010110010111110122221212221221211212122211112212211221111111222222112211121212112212111111111111111111111111111", "positions_angstrom": [[4.192, 7.309, 6.464], [10.113, 2.678, 7.14], [5.676, 0.878, 5.342], [5.818, 3.184, 10.38], [7.445, 2.252, 6.848], [4.993, 1.63, 13.004], [2.158, 2.069, 6.619], [4.597, 7.116, 16.528], [2.629, 6.923, 6.237], [1.916, 0.36, 12.219], [1.363, 6.406, 8.565], [4.472, 7.751, 12.856], [7.486, 5.762, 8.799], [6.693, 7.176, 8.686], [5.198, 10.013, 6.162], [8.406, 0.319, 9.952], [8.448, 8.192, 6.598], [7.817, 5.298, 10.311], [9.139, 8.287, 11.895], [10.499, 6.681, 6.197], [5.989, 3.708, 5.475], [4.769, 4.627, 12.24], [0.401, 8.431, 9.91], [3.377, 1.341, 7.415], [7.173, 0.599, 10.994], [1.363, 6.176, 6.937], [3.803, 8.483, 11.544], [5.959, 2.256, 6.225], [5.224, 3.742, 14.683], [1.162, 3.162, 7.301], [6.44, 9.789, 7.183], [9.977, 2.306, 14.97], [1.28, 7.053, 10.054], [9.715, 0.127, 10.832], [8.837, 1.728, 7.445], [5.156, 6.067, 6.105], [8.263, 9.516, 9.001], [6.666, 4.734, 7.845], [5.213, 7.354, 9.303], [0.708, 2.68, 13.924], [4.788, 8.552, 5.558], [0.575, 5.603, 16.041], [4.805, 5.796, 9.869], [4.737, 2.256, 7.325], [6.478, 5.96, 13.576], [1.644, 3.34, 8.856], [6.424, 5.077, 6.251], [5.855, 4.482, 13.429], [7.121, 3.518, 12.84], [3.392, 3.426, 10.475], [1.519, 1.273, 13.496], [8.926, 6.031, 8.115], [8.643, 1.626, 9.053], [3.774, 10.405, 6.831], [4.672, 4.382, 10.645], [8.615, 8.615, 13.433], [4.245, 7.67, 8.062], [7.83, 5.786, 5.75], [5.032, 8.482, 10.444], [1.404, 4.589, 6.614], [0.95, 8.235, 16.835], [10.308, 9.178, 11.202], [8.938, 6.659, 6.605], [8.978, 0.225, 6.833], [3.333, 10.008, 11.972], [2.813, 1.052, 8.912], [1.944, 3.459, 14.708], [2.383, 2.32, 9.872], [1.709, 1.473, 11.05], [5.817, 7.46, 13.727], [8.955, 10.045, 14.022], [8.029, 9.513, 7.391], [6.066, 4.237, 18.767], [9.494, 1.343, 24.026], [4.246, 9.177, 22.925], [0.747, 7.738, 24.449], [5.995, 1.342, 24.026], [0.629, 8.124, 19.039], [9.494, 6.593, 24.025], [6.048, 1.104, 15.637], [2.496, 8.06, 22.632], [7.744, 9.18, 22.928], [2.495, 6.589, 24.022], [4.228, 4.183, 20.746], [0.742, 5.297, 24.391], [0.745, 3.926, 22.923], [7.667, 2.806, 19.049], [7.74, 5.299, 24.398], [2.317, 0.318, 20.426], [0.829, 9.382, 20.763], [7.746, 2.492, 24.452], [7.742, 9.407, 20.804], [5.995, 2.812, 22.637], [3.663, 5.868, 16.202], [7.746, 7.741, 24.452], [4.244, 7.738, 24.451], [7.743, 3.929, 22.926], [0.68, 1.4, 20.75], [9.416, 5.583, 20.234], [6.136, 0.145, 20.367], [7.717, 4.155, 20.825], [2.495, 2.81, 22.631], [4.243, 2.488, 24.45], [4.219, 8.311, 19.017], [7.74, 0.05, 24.401], [9.483, 0.09, 22.441], [7.002, 8.452, 13.326], [9.558, 9.45, 18.868], [0.747, 2.488, 24.45], [2.49, 0.085, 22.44], [0.708, 2.855, 19.244], [0.918, 3.225, 17.308], [4.165, 9.697, 20.713], [4.266, 3.183, 18.812], [7.747, 1.384, 20.49], [2.671, 4.591, 18.642], [5.488, 7.005, 17.923], [0.745, 9.176, 22.924], [9.494, 8.064, 22.637], [5.99, 0.089, 22.44], [0.742, 0.047, 24.393], [4.245, 3.927, 22.924], [2.492, 5.335, 22.439], [9.603, 1.687, 18.903], [3.737, 8.45, 16.966], [5.995, 6.59, 24.025], [5.989, 5.338, 22.439], [6.019, 5.461, 20.35], [2.475, 7.272, 19.042], [0.793, 4.22, 20.738], [4.245, 0.047, 24.396], [9.708, 6.839, 18.449], [5.996, 8.063, 22.637], [5.597, 1.75, 19.271], [9.482, 5.339, 22.44], [2.244, 4.456, 16.387], [9.466, 0.264, 20.341], [9.494, 2.814, 22.637], [2.495, 1.34, 24.023], [2.517, 5.699, 20.317], [4.244, 5.296, 24.395], [3.891, 2.904, 16.82], [5.93, 9.46, 18.799], [2.377, 9.839, 18.619], [9.357, 4.156, 18.83], [9.37, 7.318, 14.156], [5.505, 7.593, 15.292], [0.599, 0.356, 16.57], [3.283, 0.386, 15.534], [7.707, 8.139, 18.473], [9.713, 7.104, 16.093], [2.668, 7.577, 10.803], [2.086, 9.851, 16.671], [0.617, 6.688, 20.535], [6.307, 2.078, 11.824], [4.552, 1.899, 15.204], [7.919, 2.405, 17.121], [7.642, 6.609, 20.11], [9.436, 3.898, 16.49], [8.665, 8.696, 16.487], [8.373, 5.88, 16.365], [9.342, 5.301, 11.95], [0.538, 6.038, 11.028], [-0.012, 3.622, 12.816], [2.702, 1.988, 19.396], [8.92, 0.542, 15.956], [4.458, 6.788, 20.408], [0.942, 9.556, 12.276]]}, "run_times": ["melt and quench of 2 cells with the learned potential PET-MAD, 64 runs (168 atoms): 2,176 to 6,065 s each on 4 vCPUs (AMD EPYC, Intel Xeon).", "r²SCAN relaxation in VASP, 128 runs (168 atoms): 936 to 8,833 s each on 16 vCPUs (AMD EPYC, Intel Xeon).", "HSE06 single point in VASP, 4 runs (168 atoms): 1,689 to 2,091 s each on 16 vCPUs (AMD EPYC)."]}